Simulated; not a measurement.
{"material": "amorphous Si₃₇Ta₃₃Hf₃₀ oxide", "family": "amorphous high-κ oxides", "design": {"base": "Ta", "second": "Hf", "second_percent": 30, "third": "Si", "third_percent": 37, "fourth": null, "fourth_percent": 0, "nitrogen": 0}, "nominal_atomic_percent": {"Hf": 9.48, "O": 68.4, "Si": 11.69, "Ta": 10.43}, "method": "One cell of this glass, which learned potentials quenched from the melt and DFT then relaxed. One cell's values scatter about the glass's. Springs kept the hot anions from pairing. So fast a quench leaves more disorder than a real glass has, and the composition may really crystallise or unmix. VASP then calculated the cells in r²SCAN+rVV10 at one k-point, without spin. A cell counts as relaxed if no force is over 0.15 eV/Å. A learned potential proposes how the ions follow a strain or a field, and directions in which it slides are pinned. That can leave one cell's modulus a fifth too high. The moduli are Voigt's averages, an upper bound. Neighbours are counted within 1.32 times the cation's usual distance to its three nearest anions, and their means are over the cations. The mean bond length averages each kind of bond's median. The formation energy is from the elements' crystals and molecules, whose runs had their own cutoff and k-meshes, with no correction. The electrons' responses are plain r²SCAN's. The spectrum is of independent electrons on a finer mesh, with the empty bands raised by HSE06's shift. Tauc's line is fitted where α is 30,000 to 200,000 per cm, and no gap is given where it ends well below the cells' lowest transitions. The index is at 633 nm, from ε∞ in a finite field, with that spectrum's dispersion.", "check_against_measurements": {"summary": "Against measurements on dense films and bulk glasses of oxides and oxynitrides, this method's mean error, and its root-mean-square error in a change, were: density 1% low and 5% (45 cases); Young's modulus 18% low and 21% (29 cases); index 1% high and 3% (34 cases); dielectric constant κ 3% low and 37% (76 cases); Tauc gap 13% low and 23% (31 cases, and 1 with no value). Over amorphous materials of all sorts, they were 1% high and 2% for 50 bond lengths, and 1% high and 13% for 53 coordination numbers. No formation energy or thermal conductivity was compared.", "properties": {"density": {"bar": "met", "least_change_taken_as_resolved": "12%"}, "Young's modulus": {"bar": "missed, with an error in a change of 21% (23% among films), against a bar of 11% and 64% for predicting no change", "least_change_taken_as_resolved": "26%"}, "refractive index": {"bar": "missed, with an error in a change of 4.1% among films, against a bar of 3.5% and 19% for predicting no change", "least_change_taken_as_resolved": "7%"}, "dielectric constant κ": {"bar": "missed, with an error in a change of 37% (45% among films), against a bar of 15% and 90% for predicting no change", "least_change_taken_as_resolved": "57%"}, "Tauc gap": {"bar": "missed, with an error in a change of 23%, against a bar of 9% and 39% for predicting no change", "least_change_taken_as_resolved": "26%"}, "mean bond length": {"bar": "missed, with an error in a change of 2.7% among films, against a bar of 2% and 22% for predicting no change", "least_change_taken_as_resolved": "4%"}, "mean coordination number": {"bar": "missed, with an error in a change of 13% (15% among films), against a bar of 10% and 69% for predicting no change", "least_change_taken_as_resolved": "17%"}}}, "atoms_in_the_cell": {"Hf": 9, "O": 67, "Si": 12, "Ta": 10}, "density_g_per_cm3": 5.757, "youngs_modulus_gpa": 70.03, "mean_coordination": 4.968, "mean_bond_length_angstrom": 1.891, "formation_energy_ev_per_atom": -3.117, "static_dielectric_constant": 8.875, "refractive_index": 1.822, "tauc_gap_ev": 5.061, "bulk_modulus_gpa": 35.473, "shear_modulus_gpa": 29.902, "electronic_dielectric_constant": 3.227, "hse06_gap_between_levels_at_gamma_ev": 4.935, "failures": [], "structure_from_the_learned_potential": {"cubic_cell_side_angstrom": 11.248, "positions_angstrom": {"Hf": [[4.387, 0.35, 5.828], [8.476, 4.223, 3.706], [8.49, 1.615, 5.369], [7.486, 7.654, 7.09], [2.996, 7.38, 1.197], [2.581, 2.211, 8.191], [0.677, 4.656, 7.438], [5.567, 6.703, 4.478], [0.385, 8.174, 10.186]], "O": [[7.354, 5.94, 3.83], [4.608, 2.808, 2.911], [8.668, 0.588, 10.856], [10.084, 2.781, 4.044], [3.724, 8.249, 8.301], [6.496, 3.869, 7.453], [3.694, 9.299, 1.076], [5.104, 7.541, 2.638], [4.73, 4.223, 0.726], [7.813, 8.207, 2.265], [2.011, 3.169, 3.45], [1.817, 3.986, 8.779], [7.121, 0.261, 8.649], [6.194, 9.396, 0.193], [9.706, 6.377, 1.192], [5.263, 10.34, 7.099], [2.917, 0.68, 6.968], [1.768, 6.428, 7.241], [2.221, 3.015, 0.656], [8.481, 4.053, 1.68], [10.051, 8.824, 3.696], [9.098, 7.481, 5.924], [8.568, 5.232, 10.303], [9.644, 0.041, 4.981], [10.762, 4.442, 0.304], [6.091, 0.981, 10.847], [3.595, 10.693, 4.228], [0.369, 4.683, 5.267], [2.886, 0.524, 0.839], [4.11, 5.126, 7.618], [3.049, 5.617, 2.216], [7.905, 7.689, 9.125], [5.658, 4.987, 9.658], [1.136, 10.656, 2.491], [3.85, 10.34, 9.893], [1.934, 1.305, 9.78], [7.848, 2.675, 9.436], [8.528, 3.789, 5.77], [1.266, 2.84, 6.532], [8.353, 5.728, 7.782], [5.105, 4.767, 4.531], [0.934, 7.027, 4.468], [10.216, 4.115, 8.191], [0.792, 0.863, 4.592], [1.137, 9.475, 4.989], [9.8, 11.131, 2.352], [9.765, 5.923, 3.936], [0.5, 5.207, 2.624], [2.44, 8.06, 10.523], [6.998, 2.808, 4.029], [1.341, 9.4, 8.908], [0.267, 1.236, 0.477], [4.742, 2.264, 5.434], [4.908, 11.207, 2.02], [8.997, 1.831, 7.205], [4.425, 2.745, 8.638], [10.665, 9.577, 11.187], [6.858, 0.579, 5.943], [10.442, 6.878, 9.298], [6.789, 6.06, 0.647], [2.512, 8.478, 2.974], [4.588, 6.815, 0.094], [5.569, 6.967, 6.536], [3.365, 7.596, 5.264], [6.952, 8.21, 4.82], [0.976, 6.868, 0.632], [7.812, 9.568, 7.132]], "Si": [[5.2, 4.121, 8.348], [11.221, 5.728, 1.195], [8.862, 6.394, 9.195], [5.39, 3.174, 4.299], [5.437, 5.411, 11.176], [7.433, 1.2, 9.9], [9.16, 4.929, 0.517], [6.808, 10.791, 7.242], [2.889, 9.167, 9.37], [1.999, 8.207, 4.504], [1.835, 1.534, 0.097], [0.119, 5.742, 4.098]], "Ta": [[8.642, 7.626, 4.125], [10.144, 11.246, 0.588], [0.702, 2.676, 4.663], [8.431, 3.602, 7.742], [6.366, 7.821, 1.267], [3.573, 6.845, 7.113], [3.306, 3.79, 1.992], [11.012, 10.484, 3.976], [3.032, 10.479, 2.466], [4.949, 10.845, 0.198]]}}, "structure_relaxed_by_dft": {"cubic_cell_side_angstrom": 11.165, "positions_angstrom": {"Hf": [[4.563, 0.164, 5.863], [8.37, 4.186, 3.631], [8.453, 1.619, 5.336], [7.351, 7.765, 6.998], [2.966, 7.277, 1.277], [2.637, 2.099, 8.055], [0.758, 4.567, 7.356], [5.468, 6.591, 4.472], [0.336, 8.188, 10.147]], "O": [[7.255, 5.882, 3.794], [4.621, 2.726, 2.889], [8.571, 0.788, 10.826], [9.986, 2.721, 3.989], [3.673, 8.003, 8.555], [6.423, 3.894, 7.291], [4.148, 9.096, 1.269], [4.903, 7.218, 2.639], [4.819, 4.254, 0.745], [7.483, 8.271, 2.349], [1.999, 3.005, 3.284], [1.792, 3.811, 8.746], [7.07, 0.297, 8.665], [6.332, 9.549, 0.142], [9.611, 6.341, 1.156], [5.52, 9.927, 7.04], [3.109, 0.436, 7.035], [1.703, 6.379, 7.224], [2.412, 2.819, 0.511], [8.284, 4.055, 1.605], [9.96, 8.724, 3.575], [8.977, 7.463, 5.832], [8.379, 5.268, 10.179], [9.53, 11.158, 4.957], [10.566, 4.369, 0.203], [6.004, 1.212, 10.778], [3.696, 10.508, 4.257], [0.381, 4.597, 5.181], [2.867, 0.256, 0.712], [3.97, 5.0, 7.525], [2.902, 5.463, 2.135], [7.587, 7.723, 9.066], [5.596, 4.998, 9.527], [1.245, 10.62, 2.587], [3.969, 10.286, 9.779], [1.949, 1.123, 9.599], [7.757, 2.797, 9.316], [8.48, 3.845, 5.688], [1.411, 2.778, 6.411], [8.21, 5.831, 7.682], [5.017, 4.651, 4.561], [0.959, 6.907, 4.305], [10.154, 4.246, 8.071], [0.753, 0.812, 4.67], [1.072, 9.343, 5.016], [9.786, 11.113, 2.366], [9.659, 5.868, 3.884], [0.409, 5.059, 2.531], [2.328, 8.454, 10.831], [6.945, 2.73, 4.055], [1.372, 9.266, 8.813], [0.333, 1.215, 0.446], [4.665, 2.11, 5.411], [4.867, 0.132, 2.013], [8.97, 1.907, 7.153], [4.454, 2.678, 8.572], [10.492, 9.579, 11.083], [6.812, 0.586, 6.0], [10.182, 7.013, 9.295], [6.676, 6.269, 0.568], [2.501, 8.425, 2.966], [4.397, 6.772, 11.148], [5.459, 6.883, 6.552], [3.303, 7.55, 5.299], [6.805, 8.144, 4.838], [0.984, 6.713, 0.501], [8.107, 9.599, 7.122]], "Si": [[5.153, 4.09, 8.242], [11.106, 5.623, 1.093], [8.631, 6.496, 9.133], [5.329, 3.068, 4.32], [5.398, 5.47, 11.038], [7.357, 1.344, 9.844], [8.992, 4.93, 0.458], [6.956, 10.679, 7.269], [2.884, 9.153, 9.433], [1.965, 8.12, 4.498], [1.894, 1.366, 11.163], [0.092, 5.644, 4.003]], "Ta": [[8.517, 7.566, 4.047], [10.036, 0.089, 0.582], [0.722, 2.621, 4.571], [8.368, 3.72, 7.632], [6.076, 7.965, 1.255], [3.538, 6.791, 7.159], [3.36, 3.677, 1.896], [10.924, 10.384, 3.952], [3.142, 10.359, 2.493], [4.989, 10.888, 0.172]]}}, "run_times": ["melt and quench on the learned potential PET-MAD-S 1.6 (with VASP's single points, to correct its pressure), 6 runs (98 to 102 atoms): 8,945 to 10,144 s each on 4 vCPUs (AMD EPYC).", "r²SCAN+rVV10 relaxation in VASP, 6 runs (98 to 102 atoms): 297 to 1,402 s each on 16 vCPUs (AMD EPYC, Intel Xeon).", "r²SCAN response to a field in VASP, 4 runs (98 to 102 atoms): 1,187 to 2,396 s each on 16 vCPUs (AMD EPYC, Intel Xeon).", "r²SCAN+rVV10 force constants in VASP, 4 runs (98 to 102 atoms): 445 to 641 s each on 16 vCPUs (AMD EPYC, Intel Xeon).", "r²SCAN+rVV10 elastic constants in VASP, 6 runs (98 to 102 atoms): 928 to 1,579 s each on 16 vCPUs (AMD EPYC, Intel Xeon).", "HSE06 levels in VASP, 4 runs (98 to 102 atoms): 267 to 367 s each on 16 vCPUs (AMD EPYC, Intel Xeon).", "r²SCAN optical spectrum in VASP, 4 runs (98 to 102 atoms): 680 to 1,029 s each on 16 vCPUs (AMD EPYC, Intel Xeon).", "r²SCAN response to a field in VASP (again, by damped steps, as the Born charges had missed their sum rule) (101 atoms): 1,777 s on 16 vCPUs (AMD EPYC)."]}